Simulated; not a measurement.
{"material": "A free film of rutile (P4₂/mnm) SnO2 with (100) faces, 5 layers of cations thick, at its crystal's own lattice, bare", "series": ["A free film of rutile (P4₂/mnm) SnO2 with (100) faces, at its crystal's own lattice, bare. What changes is the thickness.", "A free film of a compound in the phase rutile (P4₂/mnm) with (100) faces, 5 layers of cations thick, at its crystal's own lattice, bare. What changes is the compound."], "method": "Plane-wave PAW DFT in VASP 6.6.1, with static nuclei and a 600 eV cutoff, on a neutral periodic film of Sn5O10 with 14 Å of vacuum and a dipole correction. It was cut from the crystal's r²SCAN+rVV10 structure (indexed on a cell of 4.748, 4.748 and 3.201 Å at 90.0°, 90.0° and 90.0°), with a face of 3.201 × 4.748 Å at 90.0°. Energies are on a 5×2 k-mesh that is shifted off Γ. Levels are on a 6×4 one with Γ, which can miss a band's edge, and so are HSE06's energies, as differences from r²SCAN+rVV10's. One-shot HSE06 is HSE06's energy and levels on r²SCAN+rVV10's orbitals, without self-consistency. There is no vibrational energy, substrate or electrode. The learned potential PET-MAD, with an electrostatic term of ours, relaxed 134 arrangements of a face on 1 cut between the layers of cations, with the inside held, and then 10 whole films. With its steps, r²SCAN+rVV10 relaxed 1 structure. No larger cell was searched, and no other phase unless the film fell into it. Every atom was free, with no symmetry. The other functionals' values are single points on that structure and on its crystal's. By our own marks, a film keeps its phase if at most a twentieth of its middle layers' bonds break, as few are new, and as vectors they lie within 0.35 Å of the crystal's on average. A bond that moves by over 1.2 Å counts as broken.", "known_errors": ["r²SCAN+rVV10's bare surface energies, as means over Wulff shapes, against 17 measured on oxides, nearly all by calorimetry on powders: 28% off on average (our mark is 25%), and 7 are too large in size; the changes between them are 79% off (mark 50%), and 37 of 49 go the right way. This missed our marks. The measurements disagree too: monoclinic ZrO2 has 3.45 J/m² by its heat of solution (Radha et al., 2009), and 1.93 by that of adsorbing water (Drazin and Castro, 2015).", "r²SCAN+rVV10's shifts of the outer atoms, against 18 from diffraction on TiO2, Al2O3, MgO and ZnO: 64% off on average (our mark is 40%), and 12 are too large in size; 16 of 18 have the right sign. This missed our marks.", "The crystals' ionisation energies in HSE06, one-shot or self-consistent, against 9 from photoemission on oxides and GaN: 7% off on average (our mark is 10%), and 3 are too large in size; the changes between them are 71% off (mark 50%), and 24 of 27 go the right way. This missed our marks.", "A search with twice the effort, from another seed, found a lower form, by over 0.02 J/m², in 0 of 40 bare films that keep their phase. The largest gain was 0.00 J/m², or 0% of their mean surface energy.", "The records give the forms so found, but a film with no such start may have missed as much.", "In PBEsol, Quantum ESPRESSO's energies for each area differ from VASP's by 1.1% on average, in 82 of our bare films.", "On average over the 16 of our bare SnO2 films that had both, one-shot HSE06 differs from self-consistent HSE06 by 1.1% in the energy for each area, +0.05 eV (+0.6%) in the ionisation energy and +0.01 eV (+0.5%) in the gap."], "thickness_at_the_crystal's_density_nm": 1.19, "r²SCAN+rVV10_phase": "Of the 12 bonds that its middle has as cut, it has broken 0, and it has made 0 new. As vectors they lie 0.03 Å from the crystal's. The coordination there is 6.0. So it keeps its phase.", "energies": {"about": "The film's energy over that of its crystal, for the area of its two faces, so it's their mean.", "surface_energy_J_per_m2": {"r²SCAN+rVV10": 1.681, "r²SCAN": 1.454, "PBEsol": 1.27, "LDA": 1.534, "one-shot HSE06": 1.341, "HSE06": 1.324, "spread_as_percent_of_the_main_value": 24}, "the_compound's_usual_phase": "rutile (P4₂/mnm)", "the_film's_energy_over_that_phase's_crystal_meV_per_cation": {"r²SCAN+rVV10": 637.8, "r²SCAN": 551.7, "PBEsol": 481.7, "LDA": 582.1, "one-shot HSE06": 508.9, "HSE06": 502.5}}, "r²SCAN+rVV10_stress": {"about": "The film's stress beyond its crystal's, as the mean of its two faces. It's positive where a face would shrink, and x is along the cell's first axis.", "surface_stress_N_per_m": {"xx": 4.65, "yy": -0.42, "xy": 0.0}}, "levels_eV": {"the_top's_vacuum_over_the_bottom's": {"r²SCAN+rVV10": 0.0, "r²SCAN": 0.0, "PBEsol": 0.0, "LDA": 0.0, "HSE06": 0.0}, "about_the_edges": "Against the vacuum beside each face. The film's own edges are its last filled and first empty levels, wherever in the film they lie. The crystal's edges are those of the bulk, placed by the mean potential at the middle layers' cations, so they leave out surface states and confinement.", "the_film's_own_edges": {"r²SCAN+rVV10": {"top": {"ionisation_energy": 8.4, "electron_affinity": 6.28}, "bottom": {"ionisation_energy": 8.41, "electron_affinity": 6.29}, "gap": 2.12}, "one-shot HSE06": {"top": {"ionisation_energy": 9.15, "electron_affinity": 6.09}, "bottom": {"ionisation_energy": 9.16, "electron_affinity": 6.1}, "gap": 3.06}, "HSE06": {"top": {"ionisation_energy": 9.13, "electron_affinity": 6.08}, "bottom": {"ionisation_energy": 9.13, "electron_affinity": 6.09}, "gap": 3.04}}, "the_crystal's_edges": {"r²SCAN+rVV10": {"top": {"ionisation_energy": 8.38, "electron_affinity": 6.6}, "bottom": {"ionisation_energy": 8.38, "electron_affinity": 6.6}, "gap": 1.78}, "one-shot HSE06": {"top": {"ionisation_energy": 9.25, "electron_affinity": 6.38}, "bottom": {"ionisation_energy": 9.25, "electron_affinity": 6.38}, "gap": 2.87}, "HSE06": {"top": {"ionisation_energy": 9.28, "electron_affinity": 6.4}, "bottom": {"ionisation_energy": 9.28, "electron_affinity": 6.4}, "gap": 2.88}}}, "r²SCAN+rVV10_structure": {"about": "Coordinations are Hoppe's effective ones, with their weighted bond lengths. An anion's charge is Bader's, with its hydrogens'. A face's anions are those down to 1.2 Å under its outer layer of cations.", "space_group_within_0.05_A": "P2/m", "its_cut_leaves_two_like_faces": true, "the_crystal": {"coordination": 6.0, "bond_A": 2.061, "bader_charge_e": 2.6, "anions": ["4 O on 3 cations at 2.06 Å, -1.30 e"]}, "layers_of_cations_from_the_top": {"coordination": [4.9, 6.0, 6.0, 6.0, 4.9], "bond_A": [2.045, 2.06, 2.061, 2.06, 2.045], "bader_charge_e": [2.45, 2.59, 2.6, 2.59, 2.45]}, "spacings_between_them_A": [2.401, 2.376, 2.376, 2.401], "their_changes_from_the_crystal's_percent": [1.1, 0.1, 0.1, 1.2], "each_face's_anions_and_any_foreign_ones_inside": {"top": ["1 O on 2 cations at 2.00 Å, -1.16 e", "1 O on 3 cations at 2.10 Å, -1.27 e"], "bottom": ["1 O on 2 cations at 2.00 Å, -1.16 e", "1 O on 3 cations at 2.10 Å, -1.27 e"]}, "cell_A": [[3.201, 0.0, 0.0], [0.0, 4.748, 0.0], [0.0, 0.0, 25.6]], "fractional_positions": {"O": "0.5006 0.1452 0.7266; 0.5006 0.7778 0.6536; 0.0006 0.2936 0.6270; 0.0006 0.6999 0.5578; 0.5006 0.1994 0.5352; 0.5006 0.8018 0.4649; 0.0006 0.3013 0.4422; 0.0006 0.7077 0.3730; 0.5006 0.2235 0.3464; 0.5006 0.8562 0.2734", "Sn": "0.0006 0.0139 0.6866; 0.5006 0.5005 0.5928; 0.0006 0.0006 0.5000; 0.5006 0.5007 0.4072; 0.0006 0.9874 0.3134"}}, "run_times": ["a crystal's r²SCAN+rVV10 relaxation in VASP, with steps from PET-MAD (6 atoms): 398 s on 16 vCPUs (AMD EPYC).", "a search of the faces with the learned potential PET-MAD, 2 runs (15 atoms): 70 to 73 s each on 16 vCPUs (Intel Xeon).", "a film's r²SCAN+rVV10 relaxation in VASP, with steps from PET-MAD (15 atoms): 389 s on 16 vCPUs (AMD EPYC).", "a film's single points in VASP, in r²SCAN+rVV10, r²SCAN, PBEsol and the LDA, with Bader's charges by critic2 (15 atoms): 292 s on 16 vCPUs (AMD EPYC).", "a film's one-shot HSE06 single point in VASP, after one in r²SCAN+rVV10 (15 atoms): 432 s on 16 vCPUs (AMD EPYC).", "a film's HSE06 single point in VASP, after one in r²SCAN+rVV10 (15 atoms): 3,313 s on 32 vCPUs (Intel Xeon).", "a crystal's single points in VASP, in r²SCAN+rVV10, r²SCAN, PBEsol and the LDA, with Bader's charges by critic2 (6 atoms): 162 s on 8 vCPUs (AMD EPYC).", "a crystal's one-shot HSE06 single point in VASP, after one in r²SCAN+rVV10, 2 runs (6 atoms): 343 to 353 s each on 16 vCPUs (AMD EPYC).", "a crystal's HSE06 single point in VASP, after one in r²SCAN+rVV10, 2 runs (6 atoms): 7,764 to 9,553 s each on 32 vCPUs (AMD EPYC).", "a crystal's single points in VASP, in r²SCAN+rVV10, r²SCAN, PBEsol and the LDA, with Bader's charges by critic2 (6 atoms): 265 s on 16 vCPUs (Intel Xeon)."]}